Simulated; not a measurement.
{"step": "(CH3)2NNH2* → N(CH3)2* + NH2*", "covered_by": "CO*, 12 in the cell, or 10.7 a nm²", "face": "Mo(110)", "about": "Part of a network of reactions for the thermal atomic layer deposition of Mo on itself. The slab was cut from the crystal at rev-vdW-DF2's lattice (a = 3.149 Å), and is 6.7 Å thick, with its lowest 50% of atoms held. In rev-vdW-DF2's tests of this slab with Cl, CO and an adatom, a finer k-mesh than the energies' moved an energy of adsorption by up to 0.03 eV (1.5%), a wider cell (where the site was the same) by 0.02 eV (0.8%), and more held layers by 0.02 eV (0.9%), where the percentages are of those energies' mean size. ", "method": "Plane-wave PAW DFT in our DFT code. rev-vdW-DF2 made the structures and vibrations, from starts that learned potentials proposed, and r²SCAN+rVV10, optB88-vdW and RPBE are single points on those structures. optB88-vdW is close kin to rev-vdW-DF2, so their agreement shows little. RPBE has no dispersion, so it binds large fragments too weakly, to the slab and to each other. A star marks what is adsorbed. Energies are electronic, with no zero-point energy unless they say so. PET-MAD ran with D3 dispersion. The slab is Mo64, with its lowest 32 atoms held, in a cell of 1.12 nm² by 25 Å, with a dipole correction. Its k-mesh is 2×2 shifted for structures and 3×3 for energies, which are extrapolated from a Gaussian smearing of 0.2 eV. Each energy had a search for lower electronic states. rev-vdW-DF2's also tested for a magnet, and the other methods have spin only where it found one. In a bond or a structure the slab's atoms are marked (s) and the layer's (l), and z is from the slab's highest atom under the layer alone. Atoms count as bonded within 1.22 times the sum of their covalent radii plus 0.1 Å, and hollows of different stacking aren't told apart. Wavenumbers are with the slab held still, so by the reduced mass the stretch of a bond to one of its atoms is too low, by up to about half where that atom is much the lighter. The layer is held still too, so the stretch of a heavy atom's bond to one of its light atoms can be several times too low. The layer's copies are spectators, and whatever the equation names is added to them. Every structure has that same count, which stay whole on the slab but are arranged anew, and its energy is taken against the layer alone, as its own search arranged it, which needn't be the lowest way. What is added can squeeze the spectators into the rest of a small cell, which can cost more than on a wide face at this coverage. Only a metal atom that is added, bare or in a complex, may bond to spectators, and not if one of its ligands is their like. Any other bond to one counts as another species, and so as another step. Whether such a layer would form, or last at a process's temperature, isn't tested here. Each reactant and product is at its lowest found, in a cell of its own with the whole layer.", "the_layer_alone_in_rev-vdW-DF2": {"copies_by_their_bonds": {"C to 1 Mo": 8, "C to 3 Mo": 4}}, "search": "The learned potential PET-MAD began 18 scans and 40 guesses with the bonds half made, tried tops in 112 further arrangements of the spectators, and refined the lowest. DFT tried 3 of its lowest paths, and a lower one may exist. Moves between sites, of the spectators too, are taken to be faster than the step.", "known_errors": ["Against 15 barriers of small molecules on Ru, Rh, Ir and NiAl, derived from measurements (three are those of functionals that match molecular beams, one of them RPBE), the mean absolute error was 0.41 eV (46% of the mean size) in rev-vdW-DF2, 0.50 (55%) in r²SCAN+rVV10, 0.35 (39%) in optB88-vdW and 0.16 (18%) in RPBE. On average rev-vdW-DF2 put the 7 from the gas 0.56 eV (77%) too low, the 5 splittings on the surface 0.29 eV (31%) too low and the 3 recombinations 0.28 eV (22%) too high. In rev-vdW-DF2, 29 differences between them of over 0.2 eV (0.87 on average) were 58% off, and 86% had the right sign. So rev-vdW-DF2 missed our pass mark (0.2 eV and 25%, with differences under 50% off and 85% right in sign). RPBE met it. Trends between faces are barely tested. No measured case had a halogen, a precursor or a large ligand, or was on Mo or a silicide.", "That check is of clean faces. Among spectators only two values were checked, water's binding among O on Ru and CO's barrier to burning among O on Rh (with 0.44 of a layer, against the measured 0.5), and the mean absolute error was 0.18 eV (20% of the mean size) in rev-vdW-DF2, 0.33 (37%) in r²SCAN+rVV10, 0.18 (21%) in optB88-vdW and 0.27 (30%) in RPBE. These are too few for a pass.", "A lower arrangement may exist. A fragment that is no step's reactant has seldom had such a start.", "Of 161 random states and tops on covered faces, a search twice as long from another seed found one lower by over 0.1 eV for 29 (18%), by 1.12 eV at most, and only a higher one for 25. It found one for 1 of the 2 that had none.", "In 14 random cases with no spin in the narrower cells, VASP's r²SCAN+rVV10 gave the saddles' heights over their two ends within 0.008 eV of this program's on average (1.0% of their mean size), and 0.04 eV at worst."], "outcome": "The top is a saddle that was converged on DFT's forces, with a negative curvature along its mode. DFT relaxations from its two sides gave the structures before and after it. Those could stop at 0.05 eV/Å, so either may be a shelf and no true minimum.", "top_above_the_reactants_eV": {"covered": {"rev-vdW-DF2": 0.9, "r²SCAN+rVV10": 1.03, "optB88-vdW": 0.85, "RPBE": 0.99, "range": "0.18 eV, 19% of their mean size (0.18 eV without RPBE)"}, "clean": {"rev-vdW-DF2": 0.34, "r²SCAN+rVV10": 0.45, "optB88-vdW": 0.29, "RPBE": 0.32}}, "top_above_the_free_molecule_eV": {"covered": {"rev-vdW-DF2": -0.16, "r²SCAN+rVV10": -0.52, "optB88-vdW": -0.02, "RPBE": 2.62, "range": "3.14 eV, 378% of their mean size (0.50 eV without RPBE)", "signs": "differ, but only by RPBE's"}, "clean": {"rev-vdW-DF2": -1.44, "r²SCAN+rVV10": -1.52, "optB88-vdW": -1.51, "RPBE": -0.29}}, "rise_of_the_top_from_the_clean_face_eV": {"rev-vdW-DF2": 1.28, "r²SCAN+rVV10": 1.0, "optB88-vdW": 1.49, "RPBE": 2.9, "range": "1.90 eV, 114% of their mean size (0.49 eV without RPBE)", "signs": "agree"}, "rates": {"about": "By transition-state theory, at kT/h over the highest in free energy of the top and the two sides, with no tunnelling, diffusion or count of equivalent paths. Where two fragments meet, a constant is per site, and is to be multiplied by both coverages. The adsorbate's atoms vibrate harmonically on a rigid slab, with imaginary modes and those under 50 cm⁻¹ raised to that, which understates the entropy of what is loosely bound. They leave out the layer's own vibrations and the entropy of its arrangements. The products apart have no energy here, so no rise to them is counted.", "°C": [200, 300, 400], "forward": {"rev-vdW-DF2_zero_point_change_to_the_top_eV": -0.14, "rev-vdW-DF2_prefactor_over_the_top_at_300_°C_per_s": "1.6e+13", "log10_rate_constant_per_s": {"rev-vdW-DF2": [5.1, 6.6, 7.7], "r²SCAN+rVV10": [3.6, 5.4, 6.6], "optB88-vdW": [5.5, 6.9, 8.0], "RPBE": [4.1, 5.8, 7.0], "range": [1.9, 1.5, 1.4], "range_without_RPBE": [1.9, 1.5, 1.4]}}, "from_the_gas": {"about": "Of an ideal gas that is trapped at every collision, and then either leaves or takes this step, on 15 sites a nm². It assumes a free way to where the path begins, which may be a ready hole in the layer, so the real chance may be orders of magnitude lower.", "collisions_per_site_and_s_at_10_Pa": [10000.0, 9500.0, 8700.0], "log10_chance_per_collision_if_the_way_in_is_free": {"rev-vdW-DF2": [-3.8, -4.0, -4.1], "r²SCAN+rVV10": [-0.3, -0.9, -1.4], "optB88-vdW": [-5.3, -5.2, -5.2], "RPBE": [-33.4, -28.4, -24.9], "range": [33.1, 27.5, 23.5], "range_without_RPBE": [5.0, 4.3, 3.8]}}}, "in_rev-vdW-DF2": {"apart": {"(CH3)2NNH2*": "N to 1 Mo (×2)"}, "along_the_path": {"before": {"eV_against_the_top_on_the_structures_mesh": -0.88, "parting_N5–N10_Å": 1.47, "bonded": "N to 1 Mo (×2)"}, "top": {"eV_against_the_top_on_the_structures_mesh": 0.0, "parting_N5–N10_Å": 2.05, "bonded": "N to 1 Mo (×2); H to 1 Mo"}, "after": {"eV_against_the_top_on_the_structures_mesh": -0.59, "parting_N5–N10_Å": 2.79, "bonded": "N to 1 Mo (×2); H to 1 Mo"}}, "at_the_top": {"bonds_to_the_slab_Å": {"N5–Mo(s)": [2.2], "H8–Mo(s)": [2.12], "N10–Mo(s)": [2.06]}, "own_bonds_Å": {"C1–N5": 1.46, "N5–C6": 1.44}, "bader_charge_e": -0.13, "bader_charges_e": {"C1": 0.3, "N5": -0.88, "C6": 0.3, "N10": -0.93}, "work_function_eV": {"the_layer_alone": 6.63, "with_it": 5.96}, "wavenumbers_cm-1": "388i 136 161 180 191 221 255 285 360 416 467 519 556 704 862 892 990 1045 1086 1116 1168 1330 1372 1391 1424 1427 1467 1484 2598 2916 2917 2966 3034 3158 3282 3400", "to_the_nearest_spectators_Å": ["H3–O(l) 2.29", "H3–O(l) 2.30", "H2–O(l) 2.44"], "structure_Å": "C1 0.00 0.00 3.40; H2 -0.95 -0.47 3.72; H3 -0.19 1.05 3.18; H4 0.71 -0.08 4.24; N5 0.51 -0.73 2.24; C6 0.78 -2.10 2.60; H7 1.22 -2.20 3.61; H8 1.57 -2.53 1.93; H9 -0.14 -2.70 2.58; N10 2.48 -0.21 2.03; H11 2.93 -0.90 2.65; H12 2.42 0.67 2.55; Mo(s) 0.19 -0.32 0.10; Mo(s) 1.10 -2.86 -0.11; Mo(s) 2.96 -0.32 0.03; O(l) 1.16 2.87 2.89; O(l) -1.55 2.89 2.93; O(l) -3.06 0.48 2.98"}}, "notes": ["In RPBE the reactant lies above the free molecule at this structure, so barriers and rates from that state mean little there."], "doubts": ["The barrier to getting through the layer from the gas has no estimate here, and may be what limits this step."], "run_times": ["a search for a fragment's layers with the learned potential PET-MAD (104 atoms): 2,762 s on 16 vCPUs (AMD EPYC).", "anneals by molecular dynamics, and relaxations with a learned potential, and not DFT (88 atoms): 91 s on one shared H100.", "relaxations with a learned potential, and not DFT (88 atoms): 1 s on one shared H100.", "rev-vdW-DF2 relaxation of a slab in our DFT code, 4 runs (88 atoms): 81 to 189 s each on 16 vCPUs (AMD EPYC).", "rev-vdW-DF2 single point on a slab in our DFT code, with a search for lower electronic states, 4 runs (88 to 100 atoms): 43 to 470 s each on 16 vCPUs (AMD EPYC, Intel Xeon).", "a search for a fragment's poses with the learned potential PET-MAD (76 atoms): 251 s on 16 vCPUs (AMD EPYC).", "a search for a step's saddles with the learned potential PET-MAD, 2 runs (76 to 100 atoms): 866 to 1,746 s each on 16 vCPUs (AMD EPYC).", "a search for a fragment's poses among spectators with the learned potential PET-MAD (100 atoms): 800 s on 16 vCPUs (Intel Xeon).", "rev-vdW-DF2 search for a saddle and its ends in our DFT code, with the learned potential PET-MAD choosing the steps (100 atoms): 1,173 s on 16 vCPUs (AMD EPYC).", "r²SCAN+rVV10 single point on a slab in our DFT code, with a search for lower electronic states, 2 runs (88 to 100 atoms): 214 to 270 s each on 16 vCPUs (AMD EPYC, Intel Xeon).", "optB88-vdW single point on a slab in our DFT code, with a search for lower electronic states, 2 runs (88 to 100 atoms): 65 to 99 s each on 16 vCPUs (AMD EPYC, Intel Xeon).", "RPBE single point on a slab in our DFT code, with a search for lower electronic states, 2 runs (88 to 100 atoms): 53 to 111 s each on 16 vCPUs (AMD EPYC, Intel Xeon).", "rev-vdW-DF2 force constants of an adsorbate by finite differences in our DFT code, 2 runs (100 atoms): 632 to 1,876 s each on 16 vCPUs (AMD EPYC, Intel Xeon)."]}